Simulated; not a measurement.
{"formula": "VFe4Ir", "space_group": "C2/m", "property": "magnetic moments under pressure", "method": {"name": "r²SCAN, from cells of slightly less and more volume with the shape and atoms relaxed, at 0 K", "program": "dft", "known_error": "In our tests of r²SCAN on three strongly magnetic metals, the net moment's fall with pressure was within 12% of the measured one in two of them, but three times too small in YFe₂, and in 29 crystals whose d ln m/d ln V was 1 or more, another meta-GGA found no magnetic order in half, and typically differed by a factor of two in the rest."}, "notes": ["The values leave out spin–orbit coupling.", "The remaining notes are on the crystal's structure and ground state.", "r²SCAN puts the magnetic metals Cr, Fe and Co too low in energy beside many of their compounds, so one that has been made can seem unstable, most of all where that element is among its competing phases.", "r²SCAN can give a metal moments that are too large, or that the real one lacks, and can choose the wrong order."], "structure": {"cell": {"a": 9.351, "b": 2.948, "c": 5.761, "beta": 107.99}, "sites": [["V", "2a", 0, 0, 0], ["Fe", "4i", 0.3288, 0, 0.6682], ["Fe", "4i", 0.3294, 0, 0.161], ["Ir", "2c", 0, 0, 0.5]], "relaxed_in": "r²SCAN", "starting_structure": "a calculated one from the Alexandria database"}, "values": {"log_moment_slope_with_log_volume": 0.88, "hydrostatic_bulk_modulus_GPa": 186}, "ground_state": {"method": "r²SCAN", "program": "dft", "energy_above_hull_meV_per_atom": 32, "magnetic_order": "ferrimagnetic"}, "notes_on_the_results": {"notes": ["With 2% less and more volume (steps of 0.02 in ln V), and the shape and atoms relaxed, in the same magnetic order, the pressure changes by +3.90 and −3.55 GPa, which is a bulk modulus of 186 GPa. Each 1% of volume changes a by 0.39%, b by 0.31% and c by 0.29%, and the angles too.", "The integral of the spin density's size, which is 2.44 μB per atom, changes by −1.78% when squeezed and by +1.73% when stretched, so d ln m/d ln V is 0.88. The net moment changes by −0.074 and +0.071 μB per formula unit."]}, "run_times": {"this_property": ["r²SCAN relaxation in a fixed cell, 7 runs (6 atoms, 1,152 k-points, spin-polarised): from 23 s (3 steps) to 60 s (4 steps) on 16 vCPUs, summing to 4.2 min."]}}